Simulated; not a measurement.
{"formula": "Ba2Ca2Bi2Se", "space_group": "I4/mmm", "property": "electric field gradients and quadrupole couplings", "method": {"name": "r²SCAN+rVV10", "program": "dft", "known_error": "In our tests on 74 crystals, 83 quadrupole couplings of various elements lay typically 10% from the measured ones, and within 25% four times in five, though small ones can be far off."}, "notes": ["The gradients are for atoms at rest. Vzz is the tensor's principal value of largest size. A coupling is the size of eQVzz/h, for the isotope's tabulated quadrupole moment Q (Stone, IAEA, INDC(NDS)-0833, 2021, and for Bi arXiv:2503.19488). The gradients are calculated with harder PAW data than usual, which can change the gradients at elements other than Bi by about a tenth.", "Spin–orbit coupling is left out, which can move the gradients at and beside Bi. In our tests it moved some heavy elements' by next to nothing, and Bi's in Bi₂Se₃ by over half.", "The remaining notes are on the crystal's structure and ground state.", "The ground state's two gaps alone don't show whether spin–orbit coupling has inverted the bands.", "Without spin–orbit coupling, the gap in r²SCAN+rVV10 of a compound of Pb, Bi or Po can be far wider than the real one, as it is in PbTe and Bi₂Te₃.", "With spin–orbit coupling a gap in r²SCAN+rVV10 is usually too narrow, unless the bands are inverted, so it needn't be nearer the real one than the gap without."], "structure": {"cell": {"a": 5.377, "c": 18.264}, "sites": [["Ba", "4e", 0, 0, 0.1759], ["Ca", "4c", 0, 0.5, 0], ["Bi", "4e", 0, 0, 0.3734], ["Se", "2a", 0, 0, 0]], "relaxed_in": "r²SCAN+rVV10", "starting_structure": "a calculated one from the Alexandria database"}, "values": {"sites": {"Ba": {"Vzz_1e21_V_per_m2": -8.55, "asymmetry": 0.0, "isotope": "137Ba", "quadrupole_coupling_size_MHz": 48.8, "highest_NQR_line_MHz": 24.4}, "Ca": {"Vzz_1e21_V_per_m2": -4.9, "asymmetry": 0.14, "isotope": "43Ca", "quadrupole_coupling_size_MHz": 4.83, "highest_NQR_line_MHz": 1.03}, "Bi": {"Vzz_1e21_V_per_m2": -12.4, "asymmetry": 0.0, "Vzz_axis": "along c (towards a neighbouring Ba)", "isotope": "209Bi", "quadrupole_coupling_size_MHz": 127, "highest_NQR_line_MHz": 21.1}, "Se": {"Vzz_1e21_V_per_m2": 4.15, "asymmetry": 0.0}}}, "ground_state": {"method": "r²SCAN+rVV10", "program": "dft", "energy_above_hull_meV_per_atom": 34, "magnetic_order": "none"}, "notes_on_the_results": {"notes": ["By Löwdin's projections, Bi's p orbital along the axis of Vzz holds 1.41 electrons, and the two across it 1.36 each on average. These counts move charge from anions to cations, so they compare only between sites with like neighbours, and to about 0.03 electron. In our tests an imbalance of under 0.2 electron followed the gradient poorly."]}, "run_times": {"this_property": ["r²SCAN+rVV10 single point with electric field gradients (7 atoms, 147 k-points, 800 eV cutoff): 43 s on 4 vCPUs (AMD EPYC).", "r²SCAN+rVV10 single point (7 atoms, 147 k-points): 15 s on 4 vCPUs (AMD EPYC).", "Together these used 3.9 vCPU-minutes."]}}